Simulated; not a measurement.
{"formula": "Ba6NiPtAu2", "space_group": "R3", "property": "Mössbauer parameters", "of": {"nucleus": "197Au"}, "method": {"name": "r²SCAN", "program": "dft", "known_error": "Those of linear gold(I) were 11 to 38% too small, and those of square-planar gold(III) up to 1.9 mm/s off, most of all where the measured one is near zero."}, "notes": ["Spin–orbit coupling is left out, which can move the gradients at and beside Pt and Au. In our tests it moved some heavy elements' by next to nothing, and Bi's in Bi₂Se₃ by over half.", "The line was fitted to shifts from −1.47 to +2.45 mm/s, so one outside that range may be further off."], "structure": {"cell": {"a": 7.997, "c": 22.218}, "sites": [["Ba", "9b", 0.0061, 0.3646, 0], ["Ba", "9b", 0.0072, 0.6422, 0.4998], ["Ni", "3a", 0, 0, 0.7462], ["Pt", "3a", 0, 0, 0.2459], ["Au", "3a", 0, 0, 0.4293], ["Au", "3a", 0, 0, 0.9288]], "relaxed_in": "r²SCAN", "starting_structure": "a calculated one from the Alexandria database"}, "values": {"sites": {"Au1": {"isomer_shift_mm_per_s": null, "quadrupole_splitting_mm_per_s": -0.42, "Vzz_1e21_V_per_m2": -3.95, "asymmetry": 0, "Vzz_axis": "along c"}, "Au2": {"isomer_shift_mm_per_s": null, "quadrupole_splitting_mm_per_s": -0.5, "Vzz_1e21_V_per_m2": -4.76, "asymmetry": 0, "Vzz_axis": "along c"}}}, "ground_state": {"method": "r²SCAN", "program": "dft", "energy_above_hull_meV_per_atom": 93, "magnetic_order": "none"}, "notes_on_the_results": {"notes": ["The parameters are for atoms at rest. Velocities are for the γ ray of 77.3 keV. The splitting has the sign of eQVzz, for the ground level's tabulated quadrupole moment Q of +547 mb (Stone, IAEA, INDC(NDS)-0833, 2021). A site's number counts its element's sites in the structure's order.", "At Au1 the isomer shift comes out as +8.62 mm/s.", "At Au2 the isomer shift comes out as +8.60 mm/s.", "By Löwdin's projections in the DFT code, Au1's d orbitals hold 9.72 electrons, and dxy + dx²−y² − (dxz + dyz)/2 − dz² is 0.00, with z along the axis of Vzz; Au2's d orbitals hold 9.72 electrons, and dxy + dx²−y² − (dxz + dyz)/2 − dz² is 0.00, with z along the axis of Vzz. These counts move charge from anions to cations, so they compare only between sites with like neighbours, and to about 0.03 electron. A positive imbalance makes Vzz more positive, but uneven p orbitals, which aren't counted, often outweigh it.", "The isomer shift is against a source in Pt, from the density at the nucleus by a straight line that is fitted to the measured shifts of 12 sites. It misses those by nearly a fifth of their range, so the shift isn't given as a value."]}, "run_times": {"this_property": ["r²SCAN single point with electric field gradients (10 atoms, 11×11×11 k-mesh): 3.5 min on 16 vCPUs (Intel Xeon).", "r²SCAN single point with electric field gradients on a coarser k-mesh as a check (10 atoms, 448 k-points): 2.6 min on 4 vCPUs (Intel Xeon).", "r²SCAN single point (10 atoms, 245 k-points): 25 s on 16 vCPUs (AMD EPYC).", "Together these used 73 vCPU-minutes."]}}